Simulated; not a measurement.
{"formula": "Sc5Co4Zn", "space_group": "P4/mmm", "property": "electric field gradients and quadrupole couplings", "method": {"name": "r²SCAN", "program": "dft", "known_error": "In our tests on 74 crystals, none a known magnet or with a U, 83 quadrupole couplings lay typically 10% from the measured ones, but small ones can be far off, and in four salts with nearly degenerate d orbitals Fe's Mössbauer splittings were mostly 1.6 to 3 times too large."}, "notes": ["The gradients are for atoms at rest. Vzz is the tensor's principal value of largest size. A coupling is the size of eQVzz/h, for the isotope's tabulated quadrupole moment Q (Stone, IAEA, INDC(NDS)-0833, 2021). A site's number counts its element's sites in the structure's order.", "The gradients are those of the magnetic state, whose order, uneven filling of the orbitals or slight distortion can give a site a gradient or an asymmetry that the structure's symmetry forbids. Where it makes a site's atoms differ, the largest is given. An NQR line leaves out the hyperfine field of that order, which would split it.", "The remaining notes are on the crystal's structure and ground state.", "r²SCAN puts the magnetic metals Cr, Fe and Co too low in energy beside many of their compounds, so one that has been made can seem unstable, most of all where that element is among its competing phases.", "r²SCAN can give a metal moments that are too large, or that the real one lacks, and can choose the wrong order."], "caution": "Some of these results are doubtful; see the notes after them.", "values": {"sites": {"Sc1": {"Vzz_1e21_V_per_m2": 0.19, "asymmetry": 0.0, "Vzz_axis": "along c", "isotope": "45Sc", "quadrupole_coupling_size_MHz": 1.0, "highest_NQR_line_MHz": 0.214}, "Sc2": {"Vzz_1e21_V_per_m2": 0.09, "asymmetry": 0.0, "Vzz_axis": "along c", "isotope": "45Sc", "quadrupole_coupling_size_MHz": 0.461, "highest_NQR_line_MHz": 0.099}, "Sc3": {"Vzz_1e21_V_per_m2": 0.49, "asymmetry": 0.0, "Vzz_axis": "along c", "isotope": "45Sc", "quadrupole_coupling_size_MHz": 2.63, "highest_NQR_line_MHz": 0.564}, "Co1": {"Vzz_1e21_V_per_m2": -0.33, "asymmetry": 0.0, "isotope": "59Co", "quadrupole_coupling_size_MHz": 3.39, "highest_NQR_line_MHz": 0.727}, "Co2": {"Vzz_1e21_V_per_m2": null}, "Zn": {"Vzz_1e21_V_per_m2": -2.47, "asymmetry": 0.0, "isotope": "67Zn", "quadrupole_coupling_size_MHz": 7.3, "highest_NQR_line_MHz": 2.19}}}, "structure": {"cell": {"a": 3.167, "c": 16.107}, "sites": [["Sc", "1a", 0, 0, 0], ["Sc", "2g", 0, 0, 0.193], ["Sc", "2g", 0, 0, 0.3856], ["Co", "2h", 0.5, 0.5, 0.0973], ["Co", "2h", 0.5, 0.5, 0.2938], ["Zn", "1d", 0.5, 0.5, 0.5]], "relaxed_in": "r²SCAN", "starting_structure": "a calculated one from the Open Quantum Materials Database"}, "ground_state": {"method": "r²SCAN", "program": "dft", "energy_above_hull_meV_per_atom": 4, "magnetic_order": "antiferromagnetic"}, "notes_on_the_results": {"notes": ["In 10²¹ V/m², Vzz comes out as +0.27 (asymmetry 0.00) at Co2. That isn't given as a value, since it changes much with the k-points.", "At Sc1, a coarser mesh of k-points changes the gradient by 12%.", "At Sc2, a coarser mesh of k-points changes the gradient by 37%.", "At Sc3, a coarser mesh of k-points changes the gradient by 8%.", "At Co1 and Zn, a coarser mesh of k-points may change the gradient by up to a quarter, or by 0.04 × 10²¹ V/m² where it is small."]}, "run_times": {"this_property": ["r²SCAN single point with electric field gradients, 2 runs (20 atoms, spin-polarised): 41 s (256 k-points) and 90 s (578 k-points) on 16 vCPUs (AMD EPYC)."]}}